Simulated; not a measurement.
{"formula": "BaIr5Si3", "space_group": "Cmcm", "property": "Bader charges", "method": {"name": "r²SCAN, with Bader's analysis of the density", "program": "our DFT code", "known_error": "In our tests on over 100 crystals, our DFT code's and VASP's mean charges of an element differed by 0.01 e in the median, and by about 0.3 e at most, in perchlorates, where our DFT code's match a calculation with all the electrons."}, "notes": ["Sites are numbered by element in the order of the structure's list, and are given only where an element's atoms differ by 0.05 e or more.", "A Bader charge is not an oxidation state: in a salt it's usually smaller, and in an alloy it also counts how the atoms share the space.", "Our own script averages the atoms' charges, and gives any maximum of the density on a bond between two like atoms of a non-metal or metalloid to those atoms.", "Electrons between the atoms, as in an electride, count as an atom's unless the density has a maximum there.", "The values leave out spin–orbit coupling."], "values": {"mean_charges_e": {"Ba": 1.31, "Ir": -0.93, "Si": 1.12}, "charges_of_unlike_sites_e": {"Ir1": -0.8, "Ir2": -0.94, "Ir3": -0.99, "Si1": 0.81, "Si2": 1.27}, "mean_basin_volumes_Å3": {"Ba": 23.3, "Ir": 19.8, "Si": 10.4}}, "structure": {"cell": {"a": 3.948, "b": 12.55, "c": 12.405}, "sites": [["Ba", "4c", 0, 0.161, 0.25], ["Ir", "4a", 0, 0, 0], ["Ir", "8f", 0, 0.2015, 0.5665], ["Ir", "8f", 0, 0.4449, 0.1464], ["Si", "4c", 0, 0.8822, 0.25], ["Si", "8f", 0, 0.3845, 0.5358]], "relaxed_in": "r²SCAN", "starting_structure": "a calculated one from the Alexandria database"}, "ground_state": {"method": "r²SCAN", "program": "our DFT code", "energy_above_hull_meV_per_atom": 87, "magnetic_order": "none"}, "run_times": {"this_property": ["Our DFT code, r²SCAN single point with Bader charges (18 atoms, 324 k-points): 40 s on 16 vCPUs (Intel Xeon)."]}}